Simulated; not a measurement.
{"formula": "Na3LaSc2Se6", "space_group": "C2/m", "property": "electric field gradients and quadrupole couplings", "method": {"name": "r²SCAN+rVV10", "program": "dft", "known_error": "In our tests on 74 crystals, 83 quadrupole couplings of various elements lay typically 10% from the measured ones, and within 25% four times in five, though small ones can be far off."}, "notes": ["The gradients are for atoms at rest. Vzz is the tensor's principal value of largest size. A coupling is the size of eQVzz/h, for the isotope's tabulated quadrupole moment Q (Stone, IAEA, INDC(NDS)-0833, 2021). A site's number counts its element's sites in the structure's order.", "The remaining notes are on the crystal's structure and ground state.", "The gap in r²SCAN+rVV10 is typically 20 to 30% too narrow, by our tests."], "structure": {"cell": {"a": 7.034, "b": 12.199, "c": 7.246, "beta": 109.11}, "sites": [["Na", "2a", 0, 0, 0], ["Na", "4g", 0, 0.3382, 0], ["La", "2d", 0, 0.5, 0.5], ["Sc", "4h", 0, 0.1677, 0.5], ["Se", "4i", 0.2188, 0, 0.7277], ["Se", "8j", 0.2448, 0.1788, 0.2729]], "relaxed_in": "r²SCAN+rVV10", "starting_structure": "a calculated one from the Alexandria database"}, "values": {"sites": {"Na1": {"Vzz_1e21_V_per_m2": -0.7, "asymmetry": 0.12, "Vzz_axis": "towards a neighbouring Se", "isotope": "23Na", "quadrupole_coupling_size_MHz": 1.76, "highest_NQR_line_MHz": 0.882}, "Na2": {"Vzz_1e21_V_per_m2": 0.38, "asymmetry": 0.67, "Vzz_axis": "towards a neighbouring Se", "isotope": "23Na", "quadrupole_coupling_size_MHz": 0.949, "highest_NQR_line_MHz": 0.509}, "La": {"Vzz_1e21_V_per_m2": 4.75, "asymmetry": 0.12, "isotope": "139La", "quadrupole_coupling_size_MHz": 23.7, "highest_NQR_line_MHz": 5.07}, "Sc": {"Vzz_1e21_V_per_m2": -0.081, "asymmetry": 0.08, "isotope": "45Sc", "quadrupole_coupling_size_MHz": 0.43, "highest_NQR_line_MHz": 0.092}, "Se1": {"Vzz_1e21_V_per_m2": -5.16, "asymmetry": 0.06}, "Se2": {"Vzz_1e21_V_per_m2": -4.87, "asymmetry": 0.2}}}, "ground_state": {"method": "r²SCAN+rVV10", "program": "dft", "energy_above_hull_meV_per_atom": 24, "magnetic_order": "none"}, "run_times": {"this_property": ["r²SCAN+rVV10 single point with electric field gradients (12 atoms, 135 k-points): 15 s on 16 vCPUs (Intel Xeon)."]}}